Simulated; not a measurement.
{"formula": "Cs2CaMnI6", "space_group": "P-3m1", "property": "electric field gradients and quadrupole couplings", "method": {"name": "r²SCAN+U+rVV10 (U = 1.7 eV on Mn)", "program": "dft", "known_error": "In our tests on 74 crystals, none a known magnet or with a U, 83 quadrupole couplings lay typically 10% from the measured ones, but small ones can be far off, and in four salts with nearly degenerate d orbitals Fe's Mössbauer splittings were mostly 1.6 to 3 times too large."}, "notes": ["The gradients are for atoms at rest. Vzz is the tensor's principal value of largest size. A coupling is the size of eQVzz/h, for the isotope's tabulated quadrupole moment Q (Stone, IAEA, INDC(NDS)-0833, 2021).", "Spin–orbit coupling is left out, which can move the gradients at and beside I. In our tests it moved some heavy elements' by next to nothing, and Bi's in Bi₂Se₃ by over half.", "The gradients are those of the magnetic state, whose order, uneven filling of the orbitals or slight distortion can give a site a gradient or an asymmetry that the structure's symmetry forbids. Where it makes a site's atoms differ, the largest is given. An NQR line leaves out the hyperfine field of that order, which would split it.", "The remaining notes are on the crystal's structure and ground state.", "In our tests on five chlorides and bromides, the gap in r²SCAN with a U was up to 1.5 eV too narrow.", "With spin–orbit coupling a gap in r²SCAN+U+rVV10 is usually too narrow, so it needn't be nearer the real one than the gap without.", "r²SCAN+U+rVV10 can choose the wrong magnetic order, or give one to a crystal that really has none."], "caution": "The crystal's structure or ground state is in some doubt; see the notes after the results.", "structure": {"cell": {"a": 8.252, "c": 7.152}, "sites": [["Cs", "2d", "1/3", "2/3", 0.255], ["Ca", "1a", 0, 0, 0], ["Mn", "1b", 0, 0, 0.5], ["I", "6i", 0.1686, 0.8314, 0.7343]], "relaxed_in": "r²SCAN+U+rVV10 (U = 1.7 eV on Mn)", "starting_structure": "a calculated one from the Alexandria database"}, "values": {"sites": {"Cs": {"Vzz_1e21_V_per_m2": 2.23, "asymmetry": 0.0, "isotope": "133Cs", "quadrupole_coupling_size_MHz": 0.185, "highest_NQR_line_MHz": 0.04}, "Ca": {"Vzz_1e21_V_per_m2": -0.53, "asymmetry": 0.0, "isotope": "43Ca", "quadrupole_coupling_size_MHz": 0.519, "highest_NQR_line_MHz": 0.111}, "Mn": {"Vzz_1e21_V_per_m2": -0.056, "asymmetry": 0.03, "isotope": "55Mn", "quadrupole_coupling_size_MHz": 0.444, "highest_NQR_line_MHz": 0.133}, "I": {"Vzz_1e21_V_per_m2": 14.9, "asymmetry": 0.71, "Vzz_axis": "towards a neighbouring Mn", "isotope": "127I", "quadrupole_coupling_size_MHz": 247, "highest_NQR_line_MHz": 68.5}}}, "ground_state": {"method": "r²SCAN+U+rVV10", "program": "dft", "energy_above_hull_meV_per_atom": 13, "magnetic_order": "antiferromagnetic"}, "notes_on_the_results": {"notes": ["By Löwdin's projections, I's p orbital along the axis of Vzz holds 1.78 electrons, and the two across it 1.83 each on average. These counts move charge from anions to cations, so they compare only between sites with like neighbours, and to about 0.03 electron. In our tests an imbalance of under 0.2 electron followed the gradient poorly.", "The remaining notes are on the crystal's structure and ground state.", "The spins lie 7.2 Å or more apart and hardly couple, so they would be paramagnetic at all but the lowest temperatures.", "The ground state's band edges weren't searched for again with spin–orbit coupling, so its gap with that may be too wide."]}, "run_times": {"this_property": ["r²SCAN+U+rVV10 single point with electric field gradients (20 atoms, 72 k-points, spin-polarised): 77 s on 16 vCPUs (Intel Xeon).", "r²SCAN+U+rVV10 single point (20 atoms, 72 k-points, spin-polarised): 1.8 min on 16 vCPUs (Intel Xeon).", "Together these used 50 vCPU-minutes."]}}